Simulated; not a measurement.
{"formula": "Ag6CrSiO8", "space_group": "I4_1/amd", "property": "lattice thermal conductivity", "of": {"temperature_K": 300}, "method": {"name": "the phonons' Boltzmann equation with three-phonon, four-phonon and isotope scattering but none by electrons, and wave-like tunnelling between branches, on forces from r²SCAN", "program": "The DFT code, and phono3py 4.13, with our own scripts for the force constants, the four-phonon rates and the isotopes' scattering", "known_error": "In our test of r²SCAN near 300 K on 7 crystals with such strongly damped phonons, it was typically a factor of 1.4 from the measured value, and mostly too low. None of those was a metal or a magnet, or held hydrogen. Our first tests had four-phonon rates from the quartic constants alone. With this record's method, on r²SCAN's or r²SCAN+rVV10's forces from the DFT code, 68 crystals' conductivities near 300 K lay a median of 12% above their measured values, and missed them by a factor of 1.3 on average. Most of those have no molecular ion. With these four-phonon rates, θ-TaN's comes out at half its measured value."}, "notes": ["The crystal is taken as perfectly ordered, and any mixing of its elements on one kind of site, as in a solid solution, would usually lower the conductivity, and greatly if their masses differ widely.", "The conductivity is a mean over directions, for the perfect lattice as it is at 0 K, whether or not that survives to this temperature.", "The force constants were fitted to the forces in 46 randomly displaced supercells, without the long-range forces of Born charges, which need a gap.", "In r²SCAN the crystal has no gap, or one of under 0.1 eV. Heat that electrons carry, which is most of a good metal's, is left out, and so is their scattering of phonons. In our test, InAs, InSb and black phosphorus, whose calculated gaps are under 0.1 eV, came within 13% of their measured conductivities. Cu, TiC and θ-TaN came within 15% of the lattice's part in published calculations that have that scattering, but W was 4 times as high. Al was about 2 to 3.5 times as high as published even without it. TiN, HfN, TaC and NbC, which were checked for their high values, were 4 to 9 times as high as published lattice parts.", "The strongest bonds set the cubic forces' share, which says little of a loosely held atom.", "The carriers' medians are weighted by the heat that each mode carries, and that of the free path needn't be the product of the other two. These medians follow whichever modes still carry the heat, so more scattering can raise them.", "Branches are counted from the lowest at each wavevector.", "The phonons' mesh has 150 wavevectors, and a listed mode's share of the heat is that of all its equivalent wavevectors together. The modes nearest Γ also stand for the longer waves that the mesh misses, so their shares, and those of the lowest frequencies, depend on the mesh. The four-phonon rates are sampled at random, so the lifetime and share of a mode that is scattered mostly that way can be far off.", "Tunnelling between branches is in the conductivity, and is left out of the shares of the heat and of the medians.", "An element's sites are numbered in the order in which the structure lists them.", "The heat capacity and the diffusivity too are the vibrations' alone.", "The supercells' electrons are smeared by 0.2 eV, which weakens any anomaly that comes from the Fermi surface.", "Wavevectors q are in the reciprocal axes of the conventional cell."], "caution": "Some of these results are doubtful; see the notes after them.", "structure": {"origin_choice": 2, "cell": {"a": 6.952, "c": 18.215}, "sites": [["Ag", "8e", 0, 0.25, 0.1386], ["Ag", "16f", 0.2927, 0, 0], ["Cr", "4a", 0, 0.75, 0.125], ["Si", "4b", 0, 0.25, 0.375], ["O", "16h", 0, 0.0544, 0.9261], ["O", "16h", 0, 0.0562, 0.3234]], "relaxed_in": "r²SCAN", "starting_structure": "a calculated one from the Materials Project"}, "values": {"conductivity_W_per_m_K": 1.2, "conductivity_by_axis_W_per_m_K": {"a": 1.1, "b": 1.1, "c": 1.3}, "isotopically_pure_conductivity_W_per_m_K": 1.2, "conductivity_in_100_nm_grains_W_per_m_K": 1.1, "conductivity_by_axis_within_one_100_nm_grain_W_per_m_K": {"a": 1.0, "b": 1.0, "c": 1.1}, "frequency_below_which_heat_is_carried_in_100_nm_grains_cm-1": {"50%": 42, "90%": 274}, "percent_of_heat_by_the_lowest_three_branches_in_100_nm_grains": 52, "lattice_thermal_diffusivity_mm2_per_s": 0.49, "isochoric_heat_capacity_MJ_per_m3_K": 2.4, "heat_carriers": {"median_free_path_nm": 9.9, "median_speed_km_per_s": 1.7, "median_lifetime_ps": 4.8, "percent_of_heat_capacity_that_carries_half_the_heat": 0.8}, "frequency_below_which_heat_is_carried_cm-1": {"50%": 38, "90%": 254}, "percent_of_heat_by_frequency_cm-1": {"0 to 50": 65, "50 to 100": 14, "100 to 150": 7, "150 to 200": 2, "200 to 250": 1, "250 to 300": 5, "300 to 350": 3, "over 350": 3}, "percent_of_heat_by_branch": {"1": 25, "2": 22, "3": 11, "4": 6, "5": 4, "6": 2, "7 to 96": 31}, "modes_that_carry_the_most_heat": [{"branch": 1, "at": "q = (1/5, 0, 0)", "equivalent_wavevectors": 4, "frequency_cm-1": 20, "speed_km_per_s": 2.0, "lifetime_ps": 28, "percent_of_heat": 7.8}, {"branch": 2, "at": "q = (1/5, 0, 1/3)", "equivalent_wavevectors": 8, "frequency_cm-1": 23, "speed_km_per_s": 1.9, "lifetime_ps": 14, "percent_of_heat": 5.6}, {"branch": 3, "at": "q = (0, 0, 1/3)", "equivalent_wavevectors": 2, "frequency_cm-1": 26, "speed_km_per_s": 4.0, "lifetime_ps": 18, "percent_of_heat": 5.4}, {"branch": 3, "at": "q = (1/5, 0, 0)", "equivalent_wavevectors": 4, "frequency_cm-1": 36, "speed_km_per_s": 3.4, "lifetime_ps": 6.0, "percent_of_heat": 4.8}, {"branch": 1, "at": "q = (1/5, 0, 1/3)", "equivalent_wavevectors": 8, "frequency_cm-1": 20, "speed_km_per_s": 1.7, "lifetime_ps": 15, "percent_of_heat": 4.6}, {"branch": 4, "at": "q = (1/5, 0, 1/3)", "equivalent_wavevectors": 8, "frequency_cm-1": 44, "speed_km_per_s": 3.2, "lifetime_ps": 4.0, "percent_of_heat": 4.3}, {"branch": 2, "at": "q = (1/5, 1/5, 1/3)", "equivalent_wavevectors": 8, "frequency_cm-1": 28, "speed_km_per_s": 1.8, "lifetime_ps": 7.4, "percent_of_heat": 2.2}, {"branch": 2, "at": "q = (1/5, 0, 0)", "equivalent_wavevectors": 4, "frequency_cm-1": 20, "speed_km_per_s": 2.0, "lifetime_ps": 7.4, "percent_of_heat": 2.1}], "heat_capacity_weighted_anharmonic_linewidth_percent_of_frequency": 5.3, "cubic_forces_at_classical_thermal_displacements_percent_of_harmonic": 17, "four_phonon_percent_of_heat_carrying_phonons_scattering": 16, "tunnelling_percent_of_conductivity": 34}, "ground_state": {"method": "r²SCAN", "program": "dft", "energy_above_hull_meV_per_atom": 0, "magnetic_order": "none"}, "notes_on_the_results": {"notes": ["The isotopes' scattering is by Tamura's formula, with each atom's density of modes from our own sum over 10,416 wavevectors, in place of phono3py's widths.", "The four-phonon rates are our own sum of the golden rule. Beside the quartic constants, their amplitude has the cubic ones in second order, which cancel much of the quartic term where stiff bonds swing.", "Resonances, which the three-phonon rates already count, are subtracted from the four-phonon ones, and a rate that then falls below zero is set to zero.", "The conductivity along c may not be converged, since the mesh of phonons has no more wavevectors along c than the coarser one that checks it.", "The conductivity would be 15% higher without four-phonon scattering, and unchanged in the relaxation-time approximation.", "Our own correction for the longest sound waves, which phono3py's mesh samples poorly, gives 11% of the conductivity.", "The grains' walls are taken to scatter every phonon. The conductivity in grains includes 0.40 W/(m K) of tunnelling, which was calculated again with the walls' scattering added to the modes' widths. The values by axis within one grain include tunnelling.", "Tunnelling isn't calculated again for the mean values without four-phonon scattering and with one isotope of each element, but is held at 0.40 W/(m K).", "By the fitted force constants, the lowest optical mode at Γ is 37 cm⁻¹, moving the atoms mostly perpendicular to c, with 88% of its kinetic energy on Ag (88% on Ag2) and 12% on O; and the lowest mode of the waves that double the cell, at the zone-boundary point q = (0, 0, 1), is 32 cm⁻¹, moving the atoms mostly perpendicular to c, with 74% of its kinetic energy on Ag (42% on Ag2 and 32% on Ag1) and 19% on O. Under 40 cm⁻¹ the fit can be off by tens of cm⁻¹, and can hide a weak instability. A mode can be low because its atoms are heavy, so these shares needn't show which atom is held most loosely.", "At 300 K its phonons are strongly damped. Heat then also shifts their frequencies, which is left out, and can change the value by a third or more.", "A separate calculation of its harmonic spectrum, by frozen waves, found no imaginary mode at its own wavevectors.", "The remaining notes are on the crystal's structure and ground state.", "The ground state's bands, in r²SCAN, touch or overlap only slightly, and that functional can close a real gap."]}, "run_times": {"this_property": ["Drawing of randomly displaced supercells: 3 s on 4 vCPUs (AMD EPYC).", "r²SCAN single point, 50 runs: from 57 s (96 atoms, 18 k-points) to 4.3 min (160 atoms, 18 k-points) on 16 vCPUs (AMD EPYC), summing to 1.7 h.", "phono3py and our own script, phonon Boltzmann transport with three-phonon scattering and randomly sampled four-phonon processes, after a fit of force constants to given forces (32 atoms, 150 three-phonon q-points): 8.6 min on 16 vCPUs (AMD EPYC).", "Together these used 30 vCPU-hours."]}}